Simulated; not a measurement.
{"formula": "W2Fe5SiB2", "space_group": "P4/mbm", "property": "magnetic ground state among collinear orders", "method": {"name": "r²SCAN", "program": "dft", "known_error": "On metals of V to Ni other than oxides and halides in our tests, it told rightly whether a magnet has a net moment or is an antiferromagnet in 82 of 96, made strong magnets' net moments 14% too large on average, and gave moments to 13 of 22 that have no magnetic order. Its competing phases and elements may have used any of our builds. Put on one zero, their energies agreed within 0.13 meV per atom in nine of ten, but about one magnetic run in fifty ended in another state."}, "notes": ["The moments are spins alone, and a site's is that within a sphere whose radius is about 0.4 of its atom's shortest bond.", "A label such as Fe1 counts that element's sites, in the structure's order.", "The values with spin–orbit coupling rest on a further run, with no atom moved and the spins started along c. All the others leave it out.", "r²SCAN puts the magnetic metals Cr, Fe and Co too low in energy beside many of their compounds, so one that has been made can seem unstable, most of all where that element is among its competing phases.", "Plain r²SCAN's moments in the antiferromagnetic metals that we tested were about right where the measured ones are large, but 1 to 2 μB too high where those are about 2 μB or less. Plain r²SCAN also gives moments, small or large, to many metals that have no magnetic order."], "caution": "Some of these results are doubtful; see the notes after them.", "structure": {"cell": {"a": 8.624, "c": 2.764}, "sites": [["W", "4g", 0.1781, 0.6781, 0], ["Fe", "2c", 0, 0.5, 0.5], ["Fe", "8j", 0.0627, 0.213, 0.5], ["Si", "2a", 0, 0, 0], ["B", "4g", 0.3769, 0.8769, 0]], "relaxed_in": "r²SCAN", "starting_structure": "a calculated one from the Alexandria database"}, "values": {"magnetic_order": "antiferromagnetic", "kind_of_order_is_decided_in_this_method": true, "net_moment_μB_per_formula_unit": 0.0, "site_moments_μB": {"Fe1": [0.63, -0.63], "Fe2": [0.95, -0.95]}, "with_spin_orbit": {"sizes_of_spin_moments_μB": {"Fe": {"from": 0.66, "to": 0.92}}}, "without_it_on_the_same_k_points": {"sizes_of_spin_moments_μB": {"Fe": {"from": 0.69, "to": 0.93}}}, "list_of_orders": [{"order": "spins opposed in half of the Fe1–Fe2 pairs at 2.52 Å, all of the Fe1–Fe1 pairs at 2.76 Å and none at 6.06 Å", "energy_meV_per_magnetic_atom": -3.3}, {"order": "the ground state's order (spins opposed in all of the Fe1–Fe2 pairs at 2.52 Å, all of the Fe1–Fe1 pairs at 2.76 Å and all at 6.06 Å)", "energy_meV_per_magnetic_atom": -3.2}, {"order": "parallel spins (0.7 μB on only 1/5 of the Fe)", "energy_meV_per_magnetic_atom": 0}]}, "ground_state": {"method": "r²SCAN", "program": "dft", "energy_above_hull_meV_per_atom": 121}, "notes_on_the_results": {"notes": ["By their coarse meshes of k-points, the list's energies can be several meV off.", "Spins are opposed in all of the Fe1–Fe2 pairs at 2.53 Å and in all of the Fe2–Fe2 pairs at 2.71 Å.", "This is the lowest state found from 87 collinear starts. The list's distances and energies, per Fe, are from rougher runs with fewer k-points, on the structure relaxed from parallel spins. With the two compared states relaxed and with the full k-points, this state lies 12.6 meV per Fe below parallel spins. The order that is lowest in the list has no final run to set against this one, so the pattern of the opposed spins is in doubt. The list leaves out further states, from +1.2 up."]}}